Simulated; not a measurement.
{"fragment": "cyclo[C(CH2CH3)(SiH3)CHCHCHCH]", "formula": "SiC7H12", "face": "IrSi(011)", "about": "Part of a network of reactions for the thermal atomic layer deposition of IrSi on itself. The slab was cut from the crystal at rev-vdW-DF2's lattice (a = 5.556, b = 3.295, c = 6.265 Å), and is 7.4 Å thick, with its lowest 50% of atoms held and Si outermost. In rev-vdW-DF2 it had the lowest surface energy, by only 1 to 3%, of 38 endings of 9 low-index faces that aren't polar, each in its smallest cell, at chemical potentials midway between those of the film's equilibria with its two neighbouring solids. In rev-vdW-DF2's tests of this slab with Cl, CO and an adatom, a finer k-mesh than the energies' moved an energy of adsorption by up to 0.03 eV (1.6%), and more held layers by 0.07 eV (4.1%), where the percentages are of those energies' mean size.", "method": "Plane-wave PAW DFT. rev-vdW-DF2 made the structures and vibrations, from starts that learned potentials proposed, and r²SCAN+rVV10, optB88-vdW and RPBE are single points on those structures. optB88-vdW is close kin to rev-vdW-DF2, so their agreement shows little, and RPBE has no dispersion, so it binds large fragments too weakly. A star marks what is adsorbed. Each fragment is alone in its cell on a clean face, where a film that grows is crowded and rough. Energies are electronic, with no zero-point energy unless they say so. The slab is Ir48Si48, with its lowest 48 atoms held, in a cell of 1.57 nm² by 25 Å, with a dipole correction. Its k-mesh is 2×2 shifted for structures and 2×2 shifted for energies, which are extrapolated from a Gaussian smearing of 0.2 eV. Each energy had a search for lower electronic states. rev-vdW-DF2's also tested for a magnet, and the other methods have spin only where it found one. Free molecules and solids were relaxed in rev-vdW-DF2 too, in cells and meshes of their own, and each method has one cutoff for them and the slab. Atoms count as bonded within 1.22 times the sum of their covalent radii plus 0.1 Å, and hollows of different stacking aren't told apart. Wavenumbers are with the slab held still, so by the reduced mass the stretch of a bond to one of its atoms is too low, by up to about half where that atom is much the lighter.", "search": "The learned potential PET-MAD relaxed 112 starts, which were made by bringing the free molecule down onto the face, so a form that lies behind a barrier isn't among them. It then tried 96 changes to the lowest. Another learned potential relaxed 144 more starts. DFT relaxed 2 of the proposed structures.", "known_errors": ["Against 9 binding energies of H, O and small molecules on Ru, Rh and Ir, derived from measurements, the mean absolute error was 0.33 eV (29% of the mean size) in rev-vdW-DF2, 0.49 (43%) in r²SCAN+rVV10, 0.33 (29%) in optB88-vdW and 0.29 (25%) in RPBE. In rev-vdW-DF2, all of them were too strong. RPBE's error is mostly that of NH₃ and two alkanes, which it binds too weakly or not at all. In rev-vdW-DF2, 7 differences between them of over 0.2 eV (0.61 on average) were 25% off, and 100% had the right sign. So rev-vdW-DF2 missed our pass mark (0.2 eV and 25%, with differences under 50% off and 85% right in sign). Trends between faces are barely tested. No measured case had a halogen, a precursor or a large ligand, or was on Mo or a compound.", "A random 75 early fragments were searched again, about three times as hard and from another seed. In rev-vdW-DF2 that found a state over 0.1 eV lower (3% of a mean formation energy) in 6 of them, by at most 0.8 eV. The larger ones among them had had about 50 to 65 starts on PET-MAD, where later ones have 112."], "first_starts_that_became_something_else_on_PET-MAD": {"cyclo[C(CH2CH3)(SiH2)CHCHCHCH]* + H*": 18, "cyclo[C(CH2CH3)(SiH)CHCHCHCH]* + 2 H*": 1, "(EtCp)* + SiH2* + H*": 1, "[CH3][CH2][C]12[CH][CH][CH][CH]1[SiH3]2*": 1}, "adsorption_energy_eV": {"reaction": "cyclo[C(CH2CH3)(SiH3)CHCHCHCH](g) → cyclo[C(CH2CH3)(SiH3)CHCHCHCH]*", "rev-vdW-DF2": -1.76, "r²SCAN+rVV10": -2.11, "optB88-vdW": -1.67, "RPBE": -0.12, "range": "1.99 eV, 141% of their mean size (0.44 eV without RPBE)", "signs": "agree"}, "formation_energy_eV": {"reaction": "7 CH4(g) + SiH4(g) → cyclo[C(CH2CH3)(SiH3)CHCHCHCH]* + 10 H2(g)", "rev-vdW-DF2": 5.46, "r²SCAN+rVV10": 6.06, "optB88-vdW": 5.51, "RPBE": 8.2, "range": "2.74 eV, 43% of their mean size (0.60 eV without RPBE)", "signs": "agree"}, "desorption": {"about": "Whole, by detailed balance with an ideal gas, assuming that every collision sticks with no barrier, on 15 sites a nm². It may react sooner. The adsorbate's atoms vibrate harmonically on a rigid slab, with imaginary modes and those under 50 cm⁻¹ raised to that, which understates the entropy of what is loosely bound.", "°C": [200, 300, 400], "rev-vdW-DF2_zero_point_change_on_adsorbing_eV": -0.0, "free_energy_of_adsorption_at_10_Pa_eV": {"rev-vdW-DF2": [-0.28, 0.02, 0.33], "r²SCAN+rVV10": [-0.63, -0.32, -0.02], "optB88-vdW": [-0.19, 0.11, 0.42]}, "log10_rate_constant_per_s": {"rev-vdW-DF2": [0.8, 4.0, 6.2], "r²SCAN+rVV10": [-2.9, 1.0, 3.7], "optB88-vdW": [1.8, 4.8, 6.9], "range": [4.7, 3.8, 3.2]}, "unbound_at_this_structure_or_too_weakly_bound_for_a_rate_in": ["RPBE"]}, "in_rev-vdW-DF2": {"bonded": "C to 1 Si (×2); C to 1 Ir (×2)", "bonds_to_the_slab_Å": {"C13–Si(s)": [1.93], "C15–Ir(s)": [2.3], "C17–Ir(s)": [2.42], "C19–Si(s)": [1.96]}, "own_bonds_Å": {"C1–C5": 1.52, "C5–C8": 1.53, "C8–Si9": 1.92, "Si9–H10": 1.49, "Si9–H11": 1.49, "Si9–H12": 1.49, "C8–C13": 1.57, "C13–C15": 1.52, "C15–C17": 1.41, "C8–C19": 1.56, "C17–C19": 1.5}, "bader_charge_e": -1.07, "bader_charges_e": {"C1": 0.02, "C5": 0.03, "C8": -0.59, "Si9": 2.62, "C13": -0.59, "C15": -0.1, "C17": -0.1, "C19": -0.56}, "work_function_eV": {"clean": 4.95, "with_it": 4.59}, "d_band_centre_of_the_bonded_atoms_when_clean_eV": -2.14, "largest_move_of_a_slab_atom_Å": 0.23, "wavenumbers_cm-1": "61 80 102 104 148 166 174 190 226 246 288 318 400 419 524 557 584 638 671 711 734 759 793 832 885 894 911 916 920 931 940 969 1005 1052 1059 1066 1097 1119 1181 1221 1252 1274 1307 1364 1379 1401 1432 1439 2145 2159 2160 2755 2913 2926 2948 2961 2978 3001 3070 3094", "structure_Å": "C1 0.00 0.00 2.94; H2 -0.08 0.31 4.00; H3 1.00 -0.45 2.81; H4 -0.03 0.91 2.32; C5 -1.09 -0.99 2.53; H6 -0.91 -1.28 1.47; H7 -1.00 -1.92 3.11; C8 -2.53 -0.47 2.63; Si9 -3.01 -0.26 4.48; H10 -2.79 -1.56 5.19; H11 -4.45 0.11 4.57; H12 -2.21 0.81 5.14; C13 -2.83 0.92 1.96; H14 -2.63 1.78 2.61; C15 -4.29 0.80 1.55; H16 -4.96 1.66 1.58; C17 -4.74 -0.53 1.67; H18 -5.79 -0.82 1.72; C19 -3.61 -1.44 2.06; H20 -3.89 -2.26 2.74; Si(s) -2.17 1.23 0.17; Ir(s) -4.34 0.08 -0.64; Si(s) -3.44 -2.08 0.22"}, "run_times": ["a search for a fragment's poses with the learned potential PET-MAD (116 atoms): 1,941 s on 16 vCPUs (Intel Xeon).", "relaxations with a learned potential, and not DFT (116 atoms): 14 s on one shared H100.", "rev-vdW-DF2 relaxation of a slab, 3 runs (96 to 116 atoms): 55 to 868 s each on 16 vCPUs (AMD EPYC, Intel Xeon).", "rev-vdW-DF2 single point on a slab, with a search for lower electronic states, 3 runs (96 to 116 atoms): 29 to 339 s each on 16 vCPUs (AMD EPYC).", "r²SCAN+rVV10 single point on a slab, with a search for lower electronic states, 2 runs (96 to 116 atoms): 116 to 478 s each on 16 vCPUs (AMD EPYC, Intel Xeon).", "optB88-vdW single point on a slab, with a search for lower electronic states, 2 runs (96 to 116 atoms): 31 to 45 s each on 16 vCPUs (AMD EPYC).", "RPBE single point on a slab, with a search for lower electronic states, 2 runs (96 to 116 atoms): 21 to 32 s each on 16 vCPUs (AMD EPYC).", "rev-vdW-DF2 force constants of an adsorbate by finite differences in the DFT code, 4 runs (116 atoms): 975 to 1,344 s each on 16 vCPUs (AMD EPYC, Intel Xeon)."]}